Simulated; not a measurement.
{"formula": "CoNi2", "space_group": "Immm", "property": "Bader charges", "method": {"name": "r²SCAN, with Bader's analysis of the density", "program": "our DFT code", "known_error": "In our tests on over 100 crystals, our DFT code's and VASP's mean charges of an element differed by 0.01 e in the median, and by about 0.3 e at most, in perchlorates, where our DFT code's match a calculation with all the electrons."}, "notes": ["A Bader charge is not an oxidation state: in a salt it's usually smaller, and in an alloy it also counts how the atoms share the space.", "Our own script averages the atoms' charges, and gives any maximum of the density on a bond between two like atoms of a non-metal or metalloid to those atoms.", "Electrons between the atoms, as in an electride, count as an atom's unless the density has a maximum there.", "The remaining notes are on the crystal's structure and ground state.", "r²SCAN puts the magnetic metals Cr, Fe and Co too low in energy beside many of their compounds, so one that has been made can seem unstable, most of all where that element is among its competing phases.", "r²SCAN can give a metal moments that are too large, or that the real one lacks, and can choose the wrong order."], "values": {"mean_charges_e": {"Co": 0.18, "Ni": -0.09}, "mean_basin_volumes_Å3": {"Co": 10.4, "Ni": 10.7}}, "structure": {"cell": {"a": 2.444, "b": 3.525, "c": 7.354}, "sites": [["Co", "2a", 0, 0, 0], ["Ni", "4i", 0, 0, 0.334]], "relaxed_in": "r²SCAN", "starting_structure": "a calculated one from the Alexandria database"}, "ground_state": {"method": "r²SCAN", "program": "our DFT code", "energy_above_hull_meV_per_atom": 6, "magnetic_order": "ferromagnetic"}, "run_times": {"this_property": ["Our DFT code, r²SCAN single point with Bader charges (3 atoms, 6,561 k-points, spin-polarised): 2.6 min on 4 vCPUs (AMD EPYC)."]}}